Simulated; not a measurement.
{"formula": "Cu2MgSnSe4", "space_group": "I-4", "property": "spin–orbit splittings at the band edges", "method": {"name": "r²SCAN with spin–orbit coupling", "program": "dft", "known_error": "In our tests on 11 semiconductors with no atom heavier than tellurium, r²SCAN's split-off energies were typically 5% under the measured ones (in Carrier and Wei, arXiv:cond-mat/0403409), while its gaps are usually too narrow, and its spin splittings have had only one test against measurement (Sakano et al., arXiv:1205.3005)."}, "notes": ["The bands, and so the gap, were made self-consistent with spin–orbit coupling, with no atom moved.", "The remaining notes are on the crystal's structure and ground state.", "The ground state's two gaps alone don't show whether spin–orbit coupling has inverted the bands.", "r²SCAN puts Cu's and Ag's filled d levels too high, so such a compound's gap is typically 0.6 to 1.1 eV too narrow, and can close."], "caution": "Some of these results are doubtful; see the notes after them.", "structure": {"cell": {"a": 5.755, "c": 11.592}, "sites": [["Cu", "2a", 0, 0, 0], ["Cu", "2c", 0, 0.5, 0.25], ["Mg", "2b", 0, 0, 0.5], ["Sn", "2d", 0, 0.5, 0.75], ["Se", "8g", 0.2267, 0.25, 0.1239]], "relaxed_in": "r²SCAN", "starting_structure": "a calculated one from the Open Quantum Materials Database"}, "values": {"r²SCAN_gap_without_the_coupling_eV": 0.27, "r²SCAN_gap_with_the_coupling_eV": 0.24, "valence_top_at": "Γ", "conduction_bottom_at": "Γ", "valence_split_off_energy_eV": 0.12, "valence_spin_splitting_meV": 0, "valence_spin_splitting_coefficient_α_eV_Å": "under 0.05", "conduction_spin_splitting_meV": 0, "conduction_spin_splitting_coefficient_α_eV_Å": 0.09}, "ground_state": {"method": "r²SCAN", "program": "dft", "energy_above_hull_meV_per_atom": 21, "magnetic_order": "none"}, "notes_on_the_results": {"notes": ["r²SCAN's gap with the coupling, 0.24 eV, is well under HSE06's with spin–orbit coupling, 0.89, which can make the spin splittings many times too large.", "Without the coupling, the valence edge at Γ has three levels within 34 meV. With it, the second pair of levels there lies 23 meV lower than the first, and the third 136 meV lower. That fits one threefold level which the crystal field has split, with a split-off energy of 122 meV, though the levels' orbitals weren't examined.", "Without the coupling, the conduction edge isn't a threefold level that lies clear of the other bands, so it gets no split-off energy.", "Spins at the valence edge: the band's two branches lie within 1 meV of each other. Near Γ they have no splitting that is linear in k, or one with a coefficient under 0.05 eV Å.", "Spins at the conduction edge: the band's two branches lie within 1 meV of each other. Near Γ they part by 2αk, with a linear coefficient α of 0.09 eV Å across [0 0 1] and next to nothing along it. The spins turn the opposite way to k as k goes round the point, in Dresselhaus's pattern. Their component along any one axis makes up at most 50% of their squared length, with each direction of k weighted by its splitting squared. By the same measure, Rashba's pattern makes up 0%."]}, "run_times": {"this_property": ["r²SCAN+SOC single point with band energies (8 atoms, 75 k-points, with a search for the band edges over many further k-points): 65 s on 16 vCPUs (AMD EPYC)."]}}